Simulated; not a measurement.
{"formula": "Mn3Ni9Ga4", "space_group": "Pm-3m", "property": "relaxed structure and formation energy", "method": {"name": "r²SCAN", "program": "dft", "known_error": "On magnetic metals in our tests, it missed measured formation enthalpies by 0.08 eV per atom and volumes by 2% on average. Its competing phases and elements may have used any of our builds. Put on one zero, their energies agreed within 0.13 meV per atom in nine of ten, but about one magnetic run in fifty ended in another state."}, "notes": ["A learned potential took the relaxation's first steps, and DFT finished it. No distortion of lower symmetry was looked for, except any that an order of spins or orbitals brings, so the crystal may be unstable against one.", "The hull is built from a list of measured and predicted phases of these elements, in the same method. Most of those were relaxed by a learned potential and then loosely by DFT, which in a few left the potential's cell as it was.", "In our tests the cohesive energies of 22 transition metals missed by 0.4 eV per atom on average, and a compound carries its elements' errors in proportion.", "The states at the Fermi level are averaged over about 0.1 eV.", "A label such as Ni1 counts that element's sites, in the structure's order.", "The formation energy is relative to antiferromagnetic δ-Mn (lower in r²SCAN than its usual form), ferromagnetic fcc Ni and α-Ga.", "The relaxed crystal is itself among the listed phases, one from the Materials Project.", "r²SCAN can give a metal moments that are too large, or that the real one lacks, and can choose the wrong order."], "structure": {"cell": {"a": 5.734}, "sites": [["Mn", "3c", 0, 0.5, 0.5], ["Ni", "1a", 0, 0, 0], ["Ni", "8g", 0.2459, 0.2459, 0.2459], ["Ga", "1b", 0.5, 0.5, 0.5], ["Ga", "3d", 0.5, 0, 0]], "relaxed_in": "r²SCAN", "before_relaxation": {"source": "a calculated one from the Materials Project", "space_group": "Pm-3m", "cell": {"a": 5.77}, "sites": [["Mn", "3c", 0, 0.5, 0.5], ["Ni", "1a", 0, 0, 0], ["Ni", "8g", 0.2485, 0.2485, 0.2485], ["Ga", "1b", 0.5, 0.5, 0.5], ["Ga", "3d", 0.5, 0, 0]]}}, "values": {"formation_energy_eV_per_atom": -0.34, "energy_above_hull_meV_per_atom": 23, "cohesive_energy_eV_per_atom": 4.27, "band_gap_eV": 0.0, "states_at_fermi_level_per_eV_per_atom": 0.61, "unenhanced_sommerfeld_coefficient_mJ_per_K2_per_mol_of_atoms": 1.43, "density_g_per_cm3": 8.56, "volume_Å3_per_atom": 11.78, "magnetic_order": "ferromagnetic", "kind_of_order_is_decided_in_this_method": true, "net_moment_μB_per_formula_unit": 15.13, "dimensions_of_bonding": 3, "is_polar": false, "nearest_neighbours_Å": {"Ni–Ni": 2.44, "Ni–Ga": 2.47, "Mn–Ni": 2.5}, "neighbours": {"Mn": "8 Ni at 2.50 Å and 6 Ga at 2.87 Å", "Ni1": "8 Ni at 2.44 Å and 6 Ga at 2.87 Å", "Ni2": "7 Ni (1 at 2.44, 3 at 2.82 and 3 at 2.91 Å), 4 Ga (3 at 2.47 and 1 at 2.52 Å) and 3 Mn at 2.50 Å", "Ga1": "8 Ni at 2.52 Å and 6 Mn at 2.87 Å", "Ga2": "10 Ni (8 at 2.47 and 2 at 2.87 Å) and 4 Mn at 2.87 Å"}, "lowest_mixture_of_other_formulas": [{"formula": "Ni2MnGa", "space_group": "I4/mmm", "share_of_atoms": 0.75, "formation_energy_eV_per_atom": -0.391, "structure_is_from": "the Materials Project"}, {"formula": "Ni3Ga", "space_group": "Pm-3m", "share_of_atoms": 0.25, "formation_energy_eV_per_atom": -0.278, "structure_is_from": "the Materials Project"}], "energy_above_that_mixture_meV_per_atom": 23}, "notes_on_the_results": {"notes": ["Another structure of this formula, one from the Materials Project in space group P4/mmm, lies 15 meV per atom below the crystal. That structure has a formation energy of −0.354 eV per atom and 11.8 Å³ per atom, and is listed with 16 atoms in its primitive cell. On its own mesh of k-points, that structure's gap is zero in r²SCAN."]}, "run_times": {"relaxation_and_ground_state": ["The learned potential PET-OMat, first guess at the structure, which DFT may not use (16 atoms): 12 s on 4 vCPUs (AMD EPYC).", "r²SCAN single point, 4 runs (16 atoms, spin-polarised): from 17 s (54 k-points) to 43 s (256 k-points, light settings) on 4 vCPUs (Intel Xeon), summing to 95 s.", "r²SCAN single point, 7 runs (spin-polarised): from 18 s (32 atoms, 128 k-points, light settings) to 2.7 min (32 atoms, 256 k-points) on 16 vCPUs, summing to 6.7 min.", "r²SCAN relaxation, 4 runs (spin-polarised): from 18 s (16 atoms, 256 k-points, 4 steps) to 2.6 min (32 atoms, 100 k-points, 9 steps) on 16 vCPUs (Intel Xeon), summing to 5.1 min.", "r²SCAN single point with band energies (16 atoms, 500 k-points, bands at 55 k-points, spin-polarised): 27 s on 16 vCPUs (Intel Xeon).", "Together these used 3.4 vCPU-hours."]}}